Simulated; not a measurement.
{"formula": "In3AlN4", "space_group": "Cm", "property": "core-level binding energy in X-ray photoemission", "of": {"line": "N 1s"}, "method": {"name": "HSE06 without the valence electrons' spin–orbit coupling, with a core electron taken out of one atom in a supercell of 64 atoms, and the valence electrons relaxed (ΔSCF)", "program": "dft", "known_error": "In our tests without moments, this calculation in HSE06 missed 25 measured lines of B to Ti by 0.45 eV on average, mostly on the low side."}, "notes": ["The hole leaves the supercell charged. The DFT code adds 0.31 eV for its periodic images, with the electrons' permittivity of 6.6 to 6.9 that it gives in r²SCAN.", "Counted from the valence band's top, an energy tells as much of that top as of the atom's charge, and a spectrum that is counted from the Fermi level would lie higher.", "The sites of N are numbered as the structure lists them, and a value without a site is the mean over its atoms.", "The energies are the calculation's own, with no measured line to set their scale. In the supercell, the DFT code's search for a lower state of the electrons was off. Satellites, vibrations and surfaces are left out."], "structure": {"cell": {"a": 12.596, "b": 3.421, "c": 5.952, "beta": 117.86}, "sites": [["In", "2a", 0, 0, 0], ["In", "2a", 0.2424, 0, 0.9055], ["In", "2a", 0.4867, 0, 0.4897], ["Al", "2a", 0.7442, 0, 0.4169], ["N", "2a", 0.1964, 0, 0.2227], ["N", "2a", 0.4326, 0, 0.0973], ["N", "2a", 0.6818, 0, 0.6555], ["N", "2a", 0.9157, 0, 0.5901]], "relaxed_in": "r²SCAN", "starting_structure": "an ordered model of a disordered alloy, made by putting other elements into a structure from the Materials Project or the Crystallography Open Database and relaxing it with the learned potential PET-OMat"}, "values": {"binding_energy_from_the_valence_band_top_eV": 394.38, "binding_energy_from_the_valence_band_top_by_site_eV": {"N1": 394.58, "N2": 394.22, "N3": 394.41, "N4": 394.32}, "counted_from": "the valence band's top"}, "ground_state": {"method": "r²SCAN", "program": "dft", "energy_above_hull_meV_per_atom": 69, "magnetic_order": "none"}, "notes_on_the_results": {"notes": ["The same calculation in plain r²SCAN gives a mean of 395.31 eV. Part of that difference is the core's own, and alike in all of the element's crystals.", "The remaining notes are on the crystal's structure and ground state.", "At its size, the gap in r²SCAN is typically 20 to 40% too narrow, by our tests, and can be under half the real one."]}, "run_times": {"this_property": ["HSE06 single point (8 atoms, 64 k-points): 19 s on 16 vCPUs (AMD EPYC).", "r²SCAN DFPT permittivity and Born charges with their ground state (8 atoms, 288 k-points, further k-points of its own for the field's response): 25 s on 16 vCPUs (AMD EPYC).", "pydefect, image-charge correction: 2 s on 4 vCPUs (AMD EPYC).", "HSE06 ΔSCF core-level binding energy from a ground state and a spin-polarised core-hole run, 4 runs (64 atoms, 8 k-points): 15 to 16 min each on 32 vCPUs (AMD EPYC), summing to 61 min.", "r²SCAN single point (8 atoms, 64 k-points): 7 s on 4 vCPUs (AMD EPYC).", "r²SCAN ΔSCF core-level binding energy from a ground state and a spin-polarised core-hole run, 4 runs (64 atoms, 8 k-points): 86 to 92 s each on 16 vCPUs (AMD EPYC), summing to 5.8 min.", "Together these used 34 vCPU-hours."]}}